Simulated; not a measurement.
{"formula": "Y4AsSe3", "space_group": "I4/mmm", "property": "orbital make-up of the electronic states", "method": {"name": "r²SCAN, with Löwdin's projections of the states", "program": "our DFT code", "known_error": "In our tests on 61 crystals, our DFT code and VASP agreed within 0.05 eV on a centre and 1 point on a share nine times in ten, but another choice of orbitals often changes a share by 10 to 60% of itself, and typically moves a centre by 0.1 eV, or by 0.3 for an early metal's d and 0.7 for a metal's p."}, "notes": ["Our DFT code projects the states on free atoms' orbitals, made orthogonal by Löwdin's method, and our own script averages over energy, so counts and shares are approximate.", "A shell's centre is the mean energy of the middle 80% of its filled states, over all its element's atoms, and its marks are the means around their 10% and 90% points. Its count includes its share of the bonds, so a formally empty shell has one too.", "Energies are from the Fermi level, and states are counted down to −17 eV. A shell may have gaps between its marks, so its centre is a mean and needn't be a level. Weight in a distant band can pull a mark far out, and the centre too.", "Densities of states are of both spins, and are converged to about 5%, except beside narrow peaks and in dips. Those at the Fermi level are averaged over about 0.1 eV, so beside a steep edge they take in its tail.", "The rest of the states lies in shells that aren't named, such as most elements' outer s, or in no orbital, as between the atoms. Most metals' empty p shells aren't projected on, so their neighbours' counts and shares take in part of that weight.", "The d shell of Y is wide enough to take in part of the neighbours' states, so its weight in the filled states and at the Fermi level can be too high.", "These states are calculated without spin–orbit coupling, which would split Se 4p."], "structure": {"cell": {"a": 5.771, "c": 11.581}, "sites": [["Y", "4c", 0, 0.5, 0], ["Y", "4e", 0, 0, 0.2417], ["As", "2a", 0, 0, 0], ["Se", "2b", 0, 0, 0.5], ["Se", "4d", 0, 0.5, 0.25]], "relaxed_in": "r²SCAN", "starting_structure": "a calculated one from the Materials Project"}, "values": {"filled_shells": {"Y 4d": {"electrons_per_atom": 2.1, "centre_eV": null, "lower_mark_eV": null, "upper_mark_eV": -0.4}, "As 4s": {"electrons_per_atom": 1.5, "centre_eV": -11.7, "lower_mark_eV": -11.9, "upper_mark_eV": -11.2}, "As 4p": {"electrons_per_atom": 3.9, "centre_eV": -3.55, "lower_mark_eV": -4.9, "upper_mark_eV": -2.9}, "Se 4p": {"electrons_per_atom": 4.6, "centre_eV": -5.22, "lower_mark_eV": -6.3, "upper_mark_eV": -4.2}}, "states_at_the_fermi_level_per_eV_per_atom": 0.4, "mean_states_per_eV_per_atom_in_ranges_from_the_fermi_level": {"−1.5 to 0 eV": 0.24, "−0.3 to 0 eV": 0.36, "0 to 0.3 eV": 0.43, "0 to 1.5 eV": 0.64}, "shares_at_the_fermi_level_percent": {"Y 4d": 85, "Se 4p": 6, "As 4p": 2, "the rest": 7}, "states_at_the_fermi_level_per_eV_per_atom_of_its_element": {"Y 4d": 0.68, "As 4s": 0.004, "As 4p": 0.08, "Se 4p": 0.064}}, "ground_state": {"method": "r²SCAN", "program": "our DFT code", "energy_above_hull_meV_per_atom": 2, "magnetic_order": "none"}, "notes_on_the_results": {"notes": ["Part of Y 4d lies far down, among the s bands, which pull its lower mark down to −10.5 eV, and can pull its centre too, which comes out at −3.84 eV, so neither is given as a value.", "Within 1.5 eV of the Fermi level the density of states, per eV and atom and averaged over about 0.1 eV, is highest (0.89) at the upper end of that range. Within 1.5 eV of the Fermi level it is lowest (0.091) at the lower end of that range."]}, "run_times": {"this_property": ["Our DFT code, r²SCAN single point with density of states (8 atoms, 7×7×7 k-mesh, 13×13×13 k-mesh for the density of states): 16 s on 16 vCPUs (AMD EPYC)."]}}